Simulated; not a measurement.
{"material": "AlN with Ca on 8.33% of the cation sites and Zr on 8.33% of the cation sites, as a (0001) film at 0% biaxial strain", "series": ["AlN with 4 X on cation sites and 4 Zr on cation sites, in a cell of 48 formula units, as a film at 0% strain: the element X changes", "AlN with 4 Ca on cation sites and 4 X on cation sites, in a cell of 48 formula units, as a film at 0% strain: the element X changes", "AlN with n Ca on cation sites and n Zr on cation sites, in a cell of 48 formula units, as a film at 0% strain: the number n changes", "AlN with 4 Ca on cation sites and 4 Zr on cation sites, in a cell of 48 formula units, as a film: the strain changes"], "method": "Plane-wave PAW DFT in our DFT code, with static nuclei, in a neutral periodic cell of 48 formula units, Al40Ca4Zr4N48. Structures were searched with the learned potential PET-MAD, which also proposed the steps, and relaxed on r²SCAN+rVV10's forces at the k-point (¼, ¼, ¼). Values in r²SCAN, PBEsol and LDA are each relaxed again in that functional, on its own lattice, and HSE06's are single points on the r²SCAN+rVV10 structures. Energies, gaps and charges are taken on four k-points that include Γ, after a search for lower electronic states, which also tries spin in the main method, and in the others if the gap is narrow. A gap is between the last filled and the first empty level there, a defect's included. The smooth cutoff is centred at 570 eV, or 510 eV in HSE06. The film is a bulk cell with no surfaces, whose plane is held at this strain from the same composition's stress-free wurtzite phase (positive is tensile). Its height is free. The cations are in one fixed quasi-random arrangement. Coordinations are Hoppe's effective ones, with their weighted bond lengths. The dopants' and vacancies' sites aren't searched again in the reversed state, so it can differ in energy. Uniform reversal is a climbing elastic band on which the columns of atoms along c are held in step. The atoms are otherwise free. A barrier is its top over the starting state. That top wasn't tested for a second unstable direction, so a lower way may lie beside it. The polarisation is half the charge that a reversal moves along c, by Berry phases. Those phases, and the images' and the reversed state's energies, are at (¼, ¼, ¼). The steepest slope is the field along c at which the band's own path would run downhill throughout. Nothing is relaxed in a field, so it only estimates the intrinsic coercive field. Real films switch by nuclei and moving walls, at lower fields. The free path holds no atoms, and its barrier depends on the cell's size. It was searched with PET-MAD, on which its way between the saddles rests. The other methods have only the saddle that is highest in the main one.", "known_errors": ["The checks against measurements give mean differences, for r²SCAN+rVV10 unless another method is named. Our marks were set beforehand. A value's is in brackets, and changes between compositions or stresses have to be within 50% of their size, with 80% going the right way.", "The polarisation, against the remanent one of AlScN, AlBN, AlYN, AlGdN, GaScN and ZnMgO films: 7% off on 15 values (mark 10%); the changes are 37% off; 6 of 6 go the right way. This met our marks.", "The steepest slope of a uniform reversal's energy against its polarisation, in stress-free cells, against alloy films' coercive fields: 4.0 times as large on 9 values (mark 50%). This missed our marks. In clamped AlScN it's 6 times. Films switch by nuclei and moving walls.", "That slope's relative changes, against those of coercive fields: the changes are 39% off; 12 of 14 go the right way. This met our marks.", "Barriers have no measured values. Other dopants weren't checked, nor the effects of vacancies.", "VASP's r²SCAN+rVV10 differs by 1% on 6 barriers (of 228 meV per formula unit on average).", "In undoped crystals, on 24 barriers (of 409 meV per formula unit on average), the differences from the RPA are 3% for r²SCAN+rVV10, 4% for r²SCAN, 8% for PBEsol, 4% for LDA and 2% for HSE06.", "The free path is searched twice, the second time harder, and the lower sound one is kept. ", "Our DFT code warns that the Berry phases' mesh is coarse, but 2×2×4 k-points changed 7 polarisations by 0.2% at most.", "Another quasi-random arrangement of the dopants changed 12 uniform barriers by 4% on average, and 19 meV per formula unit at most."], "starting_state": {"r²SCAN+rVV10": {"a_A": 3.207, "c_A": 5.048, "c_over_a": 1.574, "mean_u": 0.3866, "least_and_most_buckling_of_a_column_A": [0.24, 0.68], "volume_per_cation_site_A3": 22.47, "by_element": {"Al": {"coordination": 3.9, "bond_A": 1.901, "bader_charge_e": 2.49}, "Ca": {"coordination": 4.0, "bond_A": 2.251, "bader_charge_e": 1.43}, "Zr": {"coordination": 4.1, "bond_A": 2.069, "bader_charge_e": 2.3}, "N": {"coordination": 3.7, "bond_A": 1.918, "bader_charge_e": -2.39}}, "mean_stress_in_the_plane_GPa": 0.0}, "gap_eV": {"r²SCAN+rVV10": 2.63, "HSE06": 3.46}}, "uniform_reversal": {"by the layered hexagonal structure": {"motion": "Each buckled layer flattens, and buckles the other way.", "polarisation_uC_per_cm2": {"r²SCAN+rVV10": 122.1, "r²SCAN": 122.0, "PBEsol": 121.0, "LDA": 122.4}, "steepest_slope_as_a_field_there_and_back_MV_per_cm": {"r²SCAN+rVV10": [31.0, 29.9], "r²SCAN": [31.2, 30.0], "PBEsol": [28.1, 26.6], "LDA": [29.0, 27.6]}, "r²SCAN+rVV10": {"anions'_mean_travel_against_the_cations_A": 1.142, "effective_charge_of_an_anion_over_that_travel_e": -3.0, "images": {"charge_switched_uC_per_cm2": [0.0, 6.6, 17.9, 35.5, 59.9, 89.4, 122.3, 152.6, 181.7, 206.8, 225.0, 236.8, 244.2], "largest_force_left_eV_per_A": 0.07}}, "top": {"r²SCAN+rVV10": {"a_A": 3.207, "c_A": 4.56, "c_over_a": 1.422, "mean_u": 0.5002, "least_and_most_buckling_of_a_column_A": [-0.01, 0.01], "volume_per_cation_site_A3": 20.3, "by_element": {"Al": {"coordination": 3.4, "bond_A": 1.838, "bader_charge_e": 2.51}, "Ca": {"coordination": 4.5, "bond_A": 2.169, "bader_charge_e": 1.36}, "Zr": {"coordination": 4.3, "bond_A": 2.046, "bader_charge_e": 2.31}, "N": {"coordination": 3.3, "bond_A": 1.859, "bader_charge_e": -2.4}}, "mean_stress_in_the_plane_GPa": -26.8}, "gap_eV": {"r²SCAN+rVV10": 1.92, "HSE06": 2.64}}}}, "r²SCAN+rVV10_structure_at_the_top_by_the_layered_hexagonal_structure": {"cell_A": [[9.62, 0.0, 0.0], [0.0, 11.108, 0.0], [0.0, 0.0, 9.119]], "fractional_positions": {"Al": "0.0033 0.9999 0.9734; 0.1608 0.2446 0.9737; 0.9980 0.1626 0.2179; 0.1639 0.4104 0.2037; 0.9931 0.9993 0.4698; 0.1535 0.2492 0.4678; 0.9953 0.1644 0.7249; 0.1566 0.4037 0.7348; 0.0046 0.5027 0.9583; 0.1635 0.7580 0.9519; 0.0050 0.6726 0.2169; 0.1644 0.9239 0.2296; 0.9952 0.5042 0.4861; 0.1598 0.7522 0.4908; 0.9980 0.6665 0.7262; 0.1594 0.9246 0.7136; 0.3261 0.9996 0.9721; 0.4986 0.2481 0.9722; 0.3295 0.1726 0.2101; 0.5011 0.4056 0.2135; 0.5091 0.2468 0.4700; 0.3264 0.1648 0.7331; 0.3325 0.4924 0.9596; 0.4978 0.7502 0.9465; 0.4957 0.9283 0.2285; 0.5048 0.7529 0.4971; 0.5009 0.9262 0.7163; 0.8351 0.2533 0.9593; 0.6666 0.1626 0.2144; 0.6732 0.9980 0.4724; 0.8315 0.2470 0.4842; 0.6696 0.1599 0.7291; 0.8413 0.4171 0.7231; 0.6701 0.5029 0.9521; 0.8411 0.7482 0.9583; 0.8381 0.9204 0.2155; 0.6756 0.5039 0.4940; 0.8392 0.7546 0.4863; 0.6776 0.6754 0.7224; 0.8379 0.9183 0.7285", "Ca": "0.3318 0.0162 0.4730; 0.5156 0.4023 0.7278; 0.3309 0.6654 0.7225; 0.6640 0.9969 0.9718", "Zr": "0.3266 0.6655 0.2180; 0.3292 0.4770 0.4797; 0.8391 0.4149 0.2227; 0.6680 0.6750 0.2229", "N": "0.9997 0.0031 0.2220; 0.1573 0.2481 0.2086; 0.9952 0.1639 0.4739; 0.1381 0.4081 0.4658; 0.9962 0.0044 0.7215; 0.1584 0.2429 0.7330; 0.9935 0.1656 0.9693; 0.1645 0.4129 0.9728; 0.0164 0.5112 0.2169; 0.1572 0.7616 0.2185; 0.9987 0.6647 0.4778; 0.1469 0.9101 0.4686; 0.0033 0.4997 0.7278; 0.1449 0.7638 0.7248; 0.0038 0.6647 0.9656; 0.1636 0.9194 0.9756; 0.3290 0.0079 0.2151; 0.5016 0.2433 0.2147; 0.3298 0.2115 0.4663; 0.5266 0.4106 0.4612; 0.3265 0.0001 0.7308; 0.4991 0.2168 0.7273; 0.3297 0.1687 0.9772; 0.5023 0.4185 0.9795; 0.3324 0.4796 0.2243; 0.4944 0.7664 0.2240; 0.3324 0.6689 0.4676; 0.5159 0.9109 0.4739; 0.3161 0.4771 0.7125; 0.5221 0.7611 0.7204; 0.3305 0.6600 0.9749; 0.4740 0.9051 0.9711; 0.6690 0.9983 0.2307; 0.8338 0.2387 0.2259; 0.6704 0.1639 0.4692; 0.8354 0.4165 0.4751; 0.6745 0.9982 0.7130; 0.8315 0.2532 0.7188; 0.6703 0.1884 0.9743; 0.8390 0.4198 0.9712; 0.6562 0.4962 0.2180; 0.8487 0.7569 0.2245; 0.6720 0.6676 0.4733; 0.8349 0.9150 0.4703; 0.6949 0.5156 0.7278; 0.8391 0.7537 0.7206; 0.6690 0.6701 0.9715; 0.8558 0.9048 0.9738"}}, "run_times": ["one route's r²SCAN+rVV10 relaxations and elastic bands in our DFT code, with starts and steps from PET-MAD (96 atoms): 670 s on 8 vCPUs (AMD EPYC 9755).", "a search for paths with PET-MAD, and its r²SCAN+rVV10 saddles in our DFT code, 2 runs (96 atoms): 2,516 to 8,359 s each on 16 vCPUs (AMD EPYC 9755, Intel Xeon 6975P-C).", "r²SCAN+rVV10 single points in our DFT code, with a search for lower electronic states and Bader charges (96 atoms): 373 s on 8 vCPUs (AMD EPYC 9755).", "the phases, bands and saddle relaxed again in r²SCAN, in our DFT code, with steps from PET-MAD (96 atoms): 444 s on 8 vCPUs (AMD EPYC 9755).", "r²SCAN single points in our DFT code, with a search for lower electronic states (96 atoms): 157 s on 8 vCPUs (AMD EPYC 9755).", "the phases, bands and saddle relaxed again in PBEsol, in our DFT code, with steps from PET-MAD (96 atoms): 486 s on 8 vCPUs (AMD EPYC 9755).", "PBEsol single points in our DFT code, with a search for lower electronic states (96 atoms): 45 s on 8 vCPUs (AMD EPYC 9755).", "the phases, bands and saddle relaxed again in LDA, in our DFT code, with steps from PET-MAD (96 atoms): 580 s on 8 vCPUs (AMD EPYC 9755).", "LDA single points in our DFT code, with a search for lower electronic states (96 atoms): 42 s on 8 vCPUs (AMD EPYC 9755).", "HSE06 single points in our DFT code, with a search for lower electronic states (96 atoms): 24 s on one H100.", "r²SCAN+rVV10 single points in our DFT code, with a search for lower electronic states and Berry phases (96 atoms): 367 s on 8 vCPUs (AMD EPYC 9755).", "r²SCAN single points in our DFT code, with a search for lower electronic states and Berry phases (96 atoms): 393 s on 8 vCPUs (AMD EPYC 9755).", "PBEsol single points in our DFT code, with a search for lower electronic states and Berry phases (96 atoms): 84 s on 8 vCPUs (AMD EPYC 9755).", "LDA single points in our DFT code, with a search for lower electronic states and Berry phases (96 atoms): 86 s on 8 vCPUs (AMD EPYC 9755)."]}